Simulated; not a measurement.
{"material": "Mg₅Ga₂ on 6H-SiC(0001)", "family": "contacts to silicon carbide", "design": {"semiconductor": "6H-SiC", "face": "(0001)", "contact": "Mg5Ga2"}, "name": "Mg₅Ga₂ on 6H-SiC(0001)", "semiconductor": "6H-SiC", "semiconductor_face": "(0001)", "contact": "Mg5Ga2", "contact_structure": "relaxed from COD 1522852", "contact_space_group": "Ibam", "spin": "none, so any magnetic order is left out", "terminating_element": null, "segregated_element": null, "method": "Periodic cells of alternating semiconductor and contact, each with two interfaces and its own orientation of the contact, which takes the strain. The learned potential PET-MAD chose each cell's endings and arrangement. Our DFT code then relaxed all but the semiconductor's middle in r²SCAN (PAW, 480 eV). A barrier joins r²SCAN's Fermi level to the bulk's HSE06 band edges through the electrostatic potential in that middle, with spin–orbit coupling in the valence edge. It is the named face's, and the interface energy is the mean of that face's and the opposite one's. The interface energy is against the bulk semiconductor and the strained contact, whose strain energy is the learned potential's, at the chemical potentials given, which are in the middle of any range that is left free, and against the pure element for any added atoms. That with no reservoir has each cell at the potentials that favour it least, of those that the two crystals allow. A relaxation has settled once its forces are under 0.12 eV/Å and the next step promises under 0.03 eV, or once they are under 0.35 eV/Å and two steps have gained under 0.03 eV.", "check_against_measurements": {"summary": "This method failed its comparison with measurements on such contacts. Against 8 published barriers of cleanly laid or reacted contacts on bare 6H-SiC, it was 0.39 eV off (root mean square), and 0.18 eV too high on average. Seven more, on oxygen-covered 3C-SiC, were 0.71 eV too low. Over all 15, the difference between two contacts was 0.51 eV off, which is worse than the 0.41 eV of predicting none, and had the right sign in only 12 of 23 pairs that differ by 0.2 eV or more. Most compounds, and interface energies, are unchecked. The calculated gaps are 0.11 to 0.14 eV under the measured ones in Hara's thesis (Kyoto University). So these values are this method's, and aren't known to be a real contact's.", "properties": {}}, "notes": ["with one cell, the barrier is that of the arrangement found, and another search could give a different one", "on this polar face the barrier is rough, as the potential's slope in the semiconductor's middle is followed in a straight line to the face", "every interface is clean and at 0 K; the search lets the outer 3 to 4 Å of each crystal mix, which for a reactive metal can take up most or all of the contact, as that may be only 11 Å thick", "the search is short and can miss the lowest arrangement, and the barriers have no image lowering or band bending", "the k-mesh is shifted to leave out the zone's centre, so states at a band's very edge aren't sampled; a negative barrier means that the Fermi level lies in the band, and its size is rough", "VASP supplied the band edges' small steps from the k-mesh to the true extrema, and the spin–orbit shift", "the search could add or remove outer atoms, so the element that meets the contact needn't be the one that usually ends this face"], "electron_barrier_eV": 0.89, "hole_barrier_eV": 2.02, "hse06_band_gap_eV": 2.91, "interface_energy_J_per_m2": 1.28, "interface_energy_with_no_reservoir_J_per_m2": 1.37, "values_are": "means over the cells", "cells_without_a_result": 0, "barrier_standard_error_eV": 0.27, "barrier_standard_error_is": "from the 0.27 eV by which such a contact's cells usually scatter", "chemical_potentials_against_the_elements_eV": {"Si": -0.36, "C": -0.36, "Mg": -0.1, "Ga": -0.25}, "cells": [{"contact_face": "(121)", "contact_strains_percent": [4.9, -6.0], "area_angstrom2": 73.8, "formula": "C81Ga12Mg38Si81", "electron_barrier_eV": 0.89, "hole_barrier_eV": 2.02, "interface_energy_J_per_m2": 1.28, "rough_electron_barrier_at_the_opposite_face_eV": 0.8, "k_mesh": [4, 4, 1], "largest_force_eV_per_angstrom": 0.074, "relaxation_settled": true, "thickest_mixed_layer_angstrom": 0.0, "contact_atoms": 50, "contact_atoms_over_3.6_angstrom_from_the_semiconductors": 33, "structure_from_the_learned_potential": {"lattice_angstrom": [[-1.538, 7.993, 0.0], [-9.23, 0.0, 0.0], [-2.056, 1.009, 36.266]], "species": ["Ga", "Ga", "Ga", "Ga", "Mg", "Mg", "Mg", "Mg", "Mg", "Mg", "Mg", "Mg", "Mg", "C", "C", "C", "C", "C", "C", "C", "C", "C", "Si", "Si", "Si", "Si", "Si", "Si", "Si", "Si", "Si", "C", "C", "C", "C", "C", "C", "C", "C", "C", "Si", "Si", "Si", "Si", "Si", "Si", "Si", "Si", "Si", "C", "C", "C", "C", "C", "C", "C", "C", "C", "Si", "Si", "Si", "Si", "Si", "Si", "Si", "Si", "Si", "C", "C", "C", "C", "C", "C", "C", "C", "C", "Si", "Si", "Si", "Si", "Si", "Si", "Si", "Si", "Si", "C", "C", "C", "C", "C", "C", "C", "C", "C", "Si", "Si", "Si", "Si", "Si", "Si", "Si", "Si", "Si", "C", "C", "C", "C", "C", "C", "C", "C", "C", "Si", "Si", "Si", "Si", "Si", "Si", "Si", "Si", "Si", "C", "C", "C", "C", "C", "C", "C", "C", "C", "Si", "Si", "Si", "Si", "Si", "Si", "Si", "Si", "Si", "C", "C", "C", "C", "C", "C", "C", "C", "C", "Si", "Si", "Si", "Si", "Si", "Si", "Si", "Si", "Si", "C", "C", "C", "C", "C", "C", "C", "C", "C", "Si", "Si", "Si", "Si", "Si", "Si", "Si", "Si", "Si", "Mg", "Mg", "Mg", "Mg", "Mg", "Mg", "Mg", "Mg", "Mg", "Ga", "Ga", "Ga", "Ga", "Mg", "Mg", "Mg", "Mg", "Mg", "Mg", "Mg", "Mg", "Mg", "Mg", "Ga", "Ga", "Ga", "Ga", "Mg", "Mg", "Mg", "Mg", "Mg", "Mg", "Mg", "Mg", "Mg", "Mg"], "cartesian_positions_angstrom": [[-9.782, 7.844, -14.244], [-2.366, 3.836, -14.163], [-4.162, -0.015, -14.17], [-7.112, 4.102, -14.205], [-9.331, 5.291, -12.908], [-4.595, 2.666, -12.274], [-7.72, 7.95, -12.133], [-7.704, 2.654, -12.031], [-6.194, 5.365, -12.0], [-3.05, 5.308, -11.961], [-1.533, 2.684, -11.914], [-1.546, 7.972, -11.87], [-3.063, -0.01, -11.854], [-6.154, 3.55, -10.461], [-7.675, 6.231, -10.461], [-7.689, 0.887, -10.441], [-9.233, 3.525, -10.451], [-3.078, 3.552, -10.423], [-1.561, 6.222, -10.428], [-4.612, 0.896, -10.43], [-4.614, 6.21, -10.417], [-1.544, 0.885, -10.396], [-7.712, 4.45, -9.803], [-9.216, 7.077, -9.786], [-6.145, 1.78, -9.774], [-1.516, 4.452, -9.769], [-4.624, 4.418, -9.757], [-3.1, 1.795, -9.731], [-6.168, 7.112, -9.738], [-9.218, 1.775, -9.723], [-3.081, 7.091, -9.703], [-7.695, 4.442, -7.903], [-9.229, 7.102, -7.893], [-6.155, 1.778, -7.885], [-1.535, 4.438, -7.883], [-4.618, 4.439, -7.876], [-3.079, 1.777, -7.86], [-6.154, 7.106, -7.867], [-9.228, 1.772, -7.86], [-3.081, 7.104, -7.847], [-9.227, 5.328, -7.243], [-6.159, 5.324, -7.241], [-6.158, 0.003, -7.239], [-7.688, 2.67, -7.241], [-4.622, 2.664, -7.23], [-3.077, 5.319, -7.23], [-1.538, 2.666, -7.229], [-10.761, 7.988, -7.228], [-3.082, 0.001, -7.218], [-7.695, 7.994, -5.349], [-7.692, 2.667, -5.35], [-9.23, 5.328, -5.352], [-4.617, 7.993, -5.337], [-4.618, 2.664, -5.344], [-6.156, 5.328, -5.35], [0.002, -0.002, -5.344], [-1.54, 2.664, -5.343], [-3.078, 5.324, -5.345], [-9.229, 7.104, -4.716], [-9.229, 1.777, -4.718], [-1.538, 4.44, -4.716], [-6.157, 7.105, -4.717], [-6.155, 1.777, -4.717], [-7.692, 4.441, -4.718], [-3.076, 7.103, -4.715], [-3.079, 1.777, -4.714], [-4.618, 4.44, -4.716], [-9.23, 7.105, -2.831], [-9.23, 1.776, -2.831], [-1.538, 4.441, -2.831], [-6.153, 7.105, -2.831], [-6.153, 1.776, -2.831], [-7.692, 4.441, -2.831], [-3.077, 7.105, -2.831], [-3.077, 1.776, -2.831], [-4.615, 4.441, -2.831], [-1.538, 6.217, -2.204], [-1.538, 0.888, -2.204], [-3.077, 3.553, -2.204], [-7.692, 6.217, -2.204], [-7.692, 0.888, -2.204], [-9.23, 3.553, -2.204], [-4.615, 6.217, -2.204], [-4.615, 0.888, -2.204], [-6.153, 3.553, -2.204], [-1.538, 6.217, -0.317], [-1.538, 0.888, -0.317], [-3.077, 3.553, -0.317], [-7.692, 6.217, -0.317], [-7.692, 0.888, -0.317], [-9.23, 3.553, -0.317], [-4.615, 6.217, -0.317], [-4.615, 0.888, -0.317], [-6.153, 3.553, -0.317], [-7.692, 7.993, 0.314], [-7.692, 2.664, 0.314], [-9.23, 5.329, 0.314], [-4.615, 7.993, 0.314], [-4.615, 2.664, 0.314], [-6.153, 5.329, 0.314], [0.0, 0.0, 0.314], [-1.538, 2.664, 0.314], [-3.077, 5.329, 0.314], [-7.692, 7.993, 2.206], [-7.692, 2.664, 2.206], [-9.23, 5.329, 2.206], [-4.615, 7.993, 2.206], [-4.615, 2.664, 2.206], [-6.153, 5.329, 2.206], [0.0, 0.0, 2.206], [-1.538, 2.664, 2.206], [-3.077, 5.329, 2.206], [-1.538, 6.217, 2.831], [-1.538, 0.888, 2.831], [-3.077, 3.553, 2.831], [-7.692, 6.217, 2.831], [-7.692, 0.888, 2.831], [-9.23, 3.553, 2.831], [-4.615, 6.217, 2.831], [-4.615, 0.888, 2.831], [-6.153, 3.553, 2.831], [-1.537, 6.218, 4.724], [-1.538, 0.889, 4.724], [-3.076, 3.553, 4.723], [-7.692, 6.216, 4.725], [-7.691, 0.889, 4.725], [-9.23, 3.552, 4.724], [-4.615, 6.218, 4.723], [-4.616, 0.889, 4.726], [-6.153, 3.553, 4.724], [-9.23, 7.105, 5.347], [-9.229, 1.776, 5.348], [-1.538, 4.441, 5.345], [-6.154, 7.106, 5.345], [-6.155, 1.777, 5.348], [-7.692, 4.439, 5.347], [-3.076, 7.106, 5.343], [-3.076, 1.777, 5.345], [-4.614, 4.442, 5.344], [-3.076, 7.108, 7.239], [-4.616, 4.445, 7.24], [-1.537, 4.442, 7.241], [-9.229, 1.78, 7.246], [-9.231, 7.107, 7.246], [-7.694, 4.441, 7.246], [-3.075, 1.78, 7.245], [-6.157, 1.78, 7.249], [-6.154, 7.109, 7.247], [-3.074, 5.331, 7.86], [-4.61, 7.996, 7.861], [-6.156, 5.328, 7.86], [-4.616, 2.669, 7.858], [-10.77, 7.996, 7.864], [-7.696, 7.997, 7.867], [-1.534, 2.669, 7.868], [-9.232, 5.33, 7.868], [-7.696, 2.667, 7.878], [-3.07, 5.332, 9.761], [-10.772, 7.994, 9.767], [-6.16, 5.323, 9.765], [-4.617, 2.675, 9.762], [-4.608, 7.992, 9.772], [-9.236, 5.328, 9.773], [-1.532, 2.667, 9.776], [-6.163, 0.008, 9.78], [-7.703, 2.666, 9.796], [-6.153, 7.1, 10.383], [-3.076, 1.79, 10.396], [-9.253, 7.1, 10.424], [-4.593, 4.458, 10.422], [-6.163, 1.802, 10.433], [-3.058, 7.086, 10.446], [-1.551, 4.452, 10.452], [-7.707, 4.434, 10.447], [-9.225, 1.764, 10.459], [-4.625, 7.999, 12.501], [-6.135, 0.029, 12.51], [-6.158, 5.307, 12.535], [-4.63, 2.687, 12.58], [-1.501, 2.645, 12.598], [-9.216, 5.352, 12.691], [-9.209, 0.021, 12.814], [-3.113, 5.304, 13.162], [-7.606, 2.693, 13.523], [-9.881, 3.853, 14.863], [-5.353, 4.119, 14.844], [-3.548, 7.849, 14.894], [-7.119, 0.142, 14.937], [-6.155, 6.993, 15.254], [-3.025, 2.533, 15.355], [-1.443, 6.325, 15.639], [-9.235, 1.442, 16.115], [-7.623, 4.518, 16.443], [-5.748, 2.032, 16.627], [-4.138, 5.076, 17.159], [-2.845, 0.149, 17.465], [-1.254, 3.905, 17.526], [-8.764, 7.527, 17.611], [-6.312, 6.361, 18.436], [-7.794, 2.419, 18.504], [-1.974, 6.556, 18.457], [-3.461, 2.607, 18.548], [-0.992, 1.468, 19.365], [-8.538, 5.041, 19.409], [-5.405, 0.835, 19.516], [-5.612, 3.922, 19.736], [-4.012, 6.965, 20.359], [-2.183, 4.46, 20.483], [-9.767, 7.524, 20.812], [-8.24, 2.657, 21.358], [-6.754, 6.349, 21.552], [-3.619, 1.965, 21.685]]}, "structure_relaxed_in_r2scan": {"lattice_angstrom": [[-1.538, 7.993, 0.0], [-9.23, 0.0, 0.0], [-2.049, 1.06, 36.31]], "species": ["Ga", "Ga", "Ga", "Ga", "Mg", "Mg", "Mg", "Mg", "Mg", "Mg", "Mg", "Mg", "Mg", "C", "C", "C", "C", "C", "C", "C", "C", "C", "Si", "Si", "Si", "Si", "Si", "Si", "Si", "Si", "Si", "C", "C", "C", "C", "C", "C", "C", "C", "C", "Si", "Si", "Si", "Si", "Si", "Si", "Si", "Si", "Si", "C", "C", "C", "C", "C", "C", "C", "C", "C", "Si", "Si", "Si", "Si", "Si", "Si", "Si", "Si", "Si", "C", "C", "C", "C", "C", "C", "C", "C", "C", "Si", "Si", "Si", "Si", "Si", "Si", "Si", "Si", "Si", "C", "C", "C", "C", "C", "C", "C", "C", "C", "Si", "Si", "Si", "Si", "Si", "Si", "Si", "Si", "Si", "C", "C", "C", "C", "C", "C", "C", "C", "C", "Si", "Si", "Si", "Si", "Si", "Si", "Si", "Si", "Si", "C", "C", "C", "C", "C", "C", "C", "C", "C", "Si", "Si", "Si", "Si", "Si", "Si", "Si", "Si", "Si", "C", "C", "C", "C", "C", "C", "C", "C", "C", "Si", "Si", "Si", "Si", "Si", "Si", "Si", "Si", "Si", "C", "C", "C", "C", "C", "C", "C", "C", "C", "Si", "Si", "Si", "Si", "Si", "Si", "Si", "Si", "Si", "Mg", "Mg", "Mg", "Mg", "Mg", "Mg", "Mg", "Mg", "Mg", "Ga", "Ga", "Ga", "Ga", "Mg", "Mg", "Mg", "Mg", "Mg", "Mg", "Mg", "Mg", "Mg", "Mg", "Ga", "Ga", "Ga", "Ga", "Mg", "Mg", "Mg", "Mg", "Mg", "Mg", "Mg", "Mg", "Mg", "Mg"], "cartesian_positions_angstrom": [[-9.771, 7.84, -14.243], [-2.39, 3.786, -14.169], [-4.182, -0.198, -14.154], [-7.099, 4.057, -14.215], [-9.377, 5.254, -13.182], [-4.616, 2.706, -12.323], [-7.736, 7.956, -12.138], [-7.691, 2.665, -12.024], [-6.223, 5.386, -12.023], [-3.041, 5.308, -11.973], [-1.532, 2.699, -11.909], [-1.53, 7.952, -11.873], [-3.081, 0.013, -11.857], [-6.15, 3.555, -10.452], [-7.667, 6.237, -10.444], [-7.687, 0.889, -10.431], [-9.23, 3.519, -10.43], [-3.077, 3.558, -10.414], [-1.568, 6.232, -10.407], [-4.609, 0.9, -10.417], [-4.611, 6.216, -10.415], [-1.542, 0.89, -10.396], [-7.708, 4.454, -9.806], [-9.214, 7.08, -9.789], [-6.141, 1.784, -9.779], [-1.516, 4.456, -9.772], [-4.623, 4.426, -9.766], [-3.098, 1.802, -9.736], [-6.163, 7.115, -9.74], [-9.216, 1.775, -9.726], [-3.084, 7.096, -9.709], [-7.694, 4.445, -7.897], [-9.227, 7.103, -7.888], [-6.153, 1.78, -7.882], [-1.532, 4.443, -7.878], [-4.617, 4.442, -7.876], [-3.076, 1.781, -7.858], [-6.149, 7.11, -7.861], [-9.228, 1.771, -7.855], [-3.083, 7.109, -7.844], [-9.226, 5.33, -7.245], [-6.157, 5.328, -7.244], [-6.156, 0.004, -7.243], [-7.687, 2.671, -7.245], [-4.62, 2.668, -7.236], [-3.076, 5.324, -7.236], [-1.536, 2.669, -7.233], [-10.761, 7.988, -7.232], [-3.08, 0.006, -7.222], [-7.693, 7.996, -5.348], [-7.69, 2.668, -5.35], [-9.228, 5.33, -5.349], [-4.616, 7.996, -5.337], [-4.616, 2.666, -5.345], [-6.155, 5.329, -5.349], [0.003, -0.002, -5.343], [-1.537, 2.667, -5.343], [-3.076, 5.327, -5.345], [-9.228, 7.105, -4.717], [-9.228, 1.777, -4.719], [-1.536, 4.442, -4.718], [-6.155, 7.106, -4.718], [-6.154, 1.778, -4.719], [-7.691, 4.442, -4.719], [-3.076, 7.105, -4.717], [-3.077, 1.779, -4.716], [-4.616, 4.442, -4.718], [-9.23, 7.105, -2.831], [-9.23, 1.776, -2.831], [-1.538, 4.441, -2.831], [-6.153, 7.105, -2.831], [-6.153, 1.776, -2.831], [-7.692, 4.441, -2.831], [-3.077, 7.105, -2.831], [-3.077, 1.776, -2.831], [-4.615, 4.441, -2.831], [-1.538, 6.217, -2.204], [-1.538, 0.888, -2.204], [-3.077, 3.553, -2.204], [-7.692, 6.217, -2.204], [-7.692, 0.888, -2.204], [-9.23, 3.553, -2.204], [-4.615, 6.217, -2.204], [-4.615, 0.888, -2.204], [-6.153, 3.553, -2.204], [-1.538, 6.217, -0.317], [-1.538, 0.888, -0.317], [-3.077, 3.553, -0.317], [-7.692, 6.217, -0.317], [-7.692, 0.888, -0.317], [-9.23, 3.553, -0.317], [-4.615, 6.217, -0.317], [-4.615, 0.888, -0.317], [-6.153, 3.553, -0.317], [-7.692, 7.993, 0.314], [-7.692, 2.664, 0.314], [-9.23, 5.329, 0.314], [-4.615, 7.993, 0.314], [-4.615, 2.664, 0.314], [-6.153, 5.329, 0.314], [0.0, 0.0, 0.314], [-1.538, 2.664, 0.314], [-3.077, 5.329, 0.314], [-7.692, 7.993, 2.206], [-7.692, 2.664, 2.206], [-9.23, 5.329, 2.206], [-4.615, 7.993, 2.206], [-4.615, 2.664, 2.206], [-6.153, 5.329, 2.206], [0.0, 0.0, 2.206], [-1.538, 2.664, 2.206], [-3.077, 5.329, 2.206], [-1.538, 6.217, 2.831], [-1.538, 0.888, 2.831], [-3.077, 3.553, 2.831], [-7.692, 6.217, 2.831], [-7.692, 0.888, 2.831], [-9.23, 3.553, 2.831], [-4.615, 6.217, 2.831], [-4.615, 0.888, 2.831], [-6.153, 3.553, 2.831], [-1.538, 6.216, 4.718], [-1.536, 0.888, 4.72], [-3.076, 3.553, 4.718], [-7.692, 6.215, 4.72], [-7.692, 0.888, 4.719], [-9.23, 3.552, 4.719], [-4.615, 6.217, 4.717], [-4.616, 0.889, 4.72], [-6.153, 3.553, 4.72], [-9.23, 7.104, 5.343], [-9.228, 1.777, 5.348], [-1.538, 4.44, 5.345], [-6.154, 7.105, 5.342], [-6.156, 1.777, 5.346], [-7.693, 4.437, 5.347], [-3.076, 7.104, 5.343], [-3.075, 1.776, 5.342], [-4.614, 4.442, 5.343], [-3.075, 7.103, 7.232], [-4.613, 4.442, 7.232], [-1.538, 4.44, 7.235], [-9.227, 1.777, 7.241], [-9.231, 7.104, 7.232], [-7.694, 4.435, 7.24], [-3.073, 1.776, 7.232], [-6.157, 1.778, 7.24], [-6.153, 7.104, 7.232], [-3.073, 5.328, 7.872], [-4.61, 7.991, 7.851], [-6.155, 5.324, 7.856], [-4.613, 2.667, 7.853], [-10.769, 7.992, 7.863], [-7.694, 7.994, 7.854], [-1.534, 2.666, 7.866], [-9.232, 5.327, 7.864], [-7.695, 2.664, 7.888], [-3.069, 5.327, 9.769], [-10.768, 7.989, 9.756], [-6.157, 5.321, 9.754], [-4.611, 2.671, 9.746], [-4.605, 7.989, 9.755], [-9.235, 5.326, 9.76], [-1.529, 2.663, 9.766], [-6.158, 0.004, 9.758], [-7.698, 2.662, 9.81], [-6.153, 7.099, 10.343], [-3.074, 1.784, 10.366], [-9.247, 7.096, 10.4], [-4.597, 4.45, 10.423], [-6.143, 1.79, 10.413], [-3.053, 7.087, 10.435], [-1.544, 4.444, 10.448], [-7.706, 4.444, 10.43], [-9.232, 1.752, 10.456], [-4.602, 7.969, 12.51], [-6.169, 0.036, 12.52], [-6.166, 5.281, 12.57], [-4.648, 2.699, 12.619], [-1.48, 2.641, 12.647], [-9.261, 5.351, 12.74], [-9.228, 0.006, 12.895], [-3.142, 5.279, 13.456], [-7.594, 2.712, 13.807], [-9.907, 3.873, 14.903], [-5.374, 4.111, 14.876], [-3.55, 7.962, 14.906], [-7.136, 0.143, 14.943], [-6.164, 7.035, 15.32], [-3.032, 2.541, 15.442], [-1.433, 6.362, 15.661], [-9.236, 1.446, 16.245], [-7.6, 4.51, 16.527], [-5.762, 2.0, 16.671], [-4.169, 5.079, 17.176], [-2.828, 0.172, 17.501], [-1.269, 3.96, 17.55], [-8.726, 7.469, 17.61], [-6.299, 6.349, 18.456], [-7.756, 2.396, 18.58], [-2.008, 6.592, 18.439], [-3.479, 2.615, 18.56], [-1.019, 1.55, 19.421], [-8.53, 4.999, 19.452], [-5.41, 0.806, 19.549], [-5.582, 3.92, 19.758], [-4.01, 7.011, 20.356], [-2.201, 4.47, 20.465], [-9.773, 7.549, 20.724], [-8.19, 2.663, 21.413], [-6.742, 6.326, 21.532], [-3.624, 1.946, 21.688]]}}], "notes_on_the_results": {"notes": ["the search could add or remove atoms at the chemical potentials given, as if from a reservoir, and the interface energy includes what that gained; had the two crystals been their only source, with pure elements left over, the same cells would give 1.37 J/m², or less if those elements reacted in turn"]}, "run_times": ["structure search with the learned potential PET-MAD (212 atoms): 1,031 s on 16 vCPUs (AMD EPYC).", "r²SCAN relaxation in our DFT code (212 atoms): 162 s on 16 vCPUs (AMD EPYC).", "r²SCAN single point in our DFT code (212 atoms): 571 s on 16 vCPUs (AMD EPYC)."]}